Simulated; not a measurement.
{"molecule": "MoMeF2", "what": "How difluoro(methyl)molybdenum ionises, takes up an electron and breaks into ions, in the gas", "formula": "CH3F2Mo", "ligands": {"Me": "methyl"}, "about": "Each species is calculated as one molecule in vacuum, in its lowest form found. Molecules are chosen to fill series, and some have never been made.", "series": ["The ions of MMeF2, in the gas", "The ions of MoF2X, in the gas", "The ions of MoMeX2, in the gas", "The ions of MoMe₃₋ₙFₙ, in the gas", "The ions of MoMeFₙ, in the gas", "Ions by the loss of Me from MMeF2, in the gas", "Ions by the loss of X from MoF2X, in the gas", "Ions by the loss of Me from MoMeX2, in the gas", "Ions by the loss of Me from MoMeFₙ, in the gas", "Ions by the loss of F from MMeF2, in the gas", "Ions by the loss of F from MoF2X, in the gas", "Ions by the loss of X from MoMeX2, in the gas", "Ions by the loss of F from MoMeFₙ, in the gas"], "method": {"program": "PySCF 2.15.1, with density fitting. Our own code converges most of its orbitals, by direct minimisation, moves the atoms, and does some of its sums in a faster order.", "structures": "Relaxed in ωB97X-D3(BJ) and def2-TZVP (def2-SVP on C and H past 12 atoms), with core potentials beyond Kr, and with diffuse s and p functions for an anion. Differences of its forces gave the harmonic vibrations. Hirshfeld's charges and spins rest on spherical, spin-restricted Hartree–Fock atoms in their ground configurations, with fractional fillings.", "search": "A neutral's shapes, conformers and spins were searched with the learned potential OrbMol-v2, and then with DFT. Each ion was relaxed in its likely spins, first in def2-SVP, from the neutral's structure, from forms that the potential proposed and, with up to 8 atoms, from stretched and bent ones. It's the lowest form that any start reached, even if its bonds changed. Other isomers weren't searched for, and may lie lower.", "energies": "Differences of single points on those structures, with all electrons and scalar relativity (X2C), in x2c-TZVPPall with diffuse s, p and d functions (on H, x2c-TZVPall with a diffuse s). Each electronic state is the lowest found in ωB97X-D3(BJ), and the other methods start from it. Open shells are unrestricted, and so is a singlet where that was found to lower it. The main method is ωB97M-V, whose VV10 term is added after convergence, and B2GP-PLYP is a double hybrid. Each species has the spin that is lowest in ωB97M-V, unless all three other functionals put another lower. PBE0, and r²SCAN more so, tend to spread a hole or an extra electron too widely, which makes such ions too stable. An anion counts only if it holds its electron, in ωB97M-V and at its own structure, since the energy of one that doesn't depends on the basis.", "CCSD(T)": "On BHandHLYP's determinant of the same state, in x2c-QZVPPall with diffuse s to f functions (on H, x2c-TZVPPall with diffuse s and p). The empty orbitals are cut to the natural ones with fillings over about 10⁻⁴, and MP2 adds the rest. The valence is correlated, with the outer core of groups 1 to 12 and the filled d shell of groups 13 and 14. It isn't extrapolated to a complete basis.", "shared_terms": "Every method's value includes the same spin–orbit shift, from two-component X2C with Boettger's screening, in a split-valence basis, with 30% exact and 70% non-collinear Slater exchange, whose spin part is scaled where a transition metal's spin would otherwise change. In tests that scaling itself lowered a state by up to 0.14 eV (2% of an ionisation energy), and which states had it isn't recorded. The shift can also miss much of a degenerate level's lowering, which matters most in small radicals of heavy metals. Adiabatic values and thresholds are for 0 K, with the same unscaled zero-point energies. Vertical ones have none. An affinity is positive where the anion lies below the neutral.", "neutrals_whose_search_was_refined_in_PBE0-D3(BJ)_in_dft": ["MoF2", "CH3"]}, "checks_against_measurements": ["On 24 measured vertical ionisation energies of transition metals' compounds (d⁰ and d¹⁰ halides and oxides, metallocenes and two carbonyls), ωB97M-V is off by a mean of 0.22 eV (2.3%), which passes the limit of 5% that was set beforehand, as do its trends. It had no case like this one, so this counts as unchecked.", "On 23 measured adiabatic ionisation energies of transition metals' compounds (small oxides, carbonyls, Cp compounds and three monofluorides), ωB97M-V is off by a mean of 0.22 eV (2.9%), which passes the limit of 5% that was set beforehand, as do its trends. It had no case like this one, so this counts as unchecked.", "On 36 measured adiabatic electron affinities of transition metals' compounds (mostly oxides and carbonyls, with only two halides), ωB97M-V is off by a mean of 0.20 eV (9.8%), which passes the limit of 12% that was set beforehand, as do its trends. It had no case like this one, so this counts as unchecked.", "On 14 measured vertical detachment energies (two thirds of them of metal halides' closed-shell anions), ωB97M-V is off by a mean of 0.13 eV (2.7%), but that is too few to judge. It gave no value for 1 more. Its mean signed error is -2.0%, and its largest is 0.22 eV. Its differences between related molecules are 17% off, and 5 of the 5 that are clearly not zero have the right sign. The other methods' mean errors are PBE0-D3(BJ) 11.1% on 14, r²SCAN-D4 15.0% on 14, B2GP-PLYP-D3(BJ) 5.4% on 14, CCSD(T) 1.2% on 14.", "On 16 measured thresholds of dissociative ionisation (of halomethanes, three hydrides and three carbonyls), ωB97M-V is off by a mean of 0.25 eV (2.1%), which passes the limit of 3% that was set beforehand, as do its trends. It had no case like this one, so this counts as unchecked.", "Vertical affinities and the other thresholds have no check of their own."], "check_of_the_search": "120 of these molecules, of up to 25 atoms, were drawn at random and calculated again from other starts, with twice the search. Of 63 main-group ones, 59 kept their ionisation energies and adiabatic affinity within 0.05 eV (about 0.5% of an ionisation energy), and in 1 a value changed by over 0.2 eV or only one search found the ion. Of 57 with a transition metal, 54 kept their ionisation energies and adiabatic affinity within 0.05 eV (about 0.5% of an ionisation energy), and in none a value changed by over 0.2 eV or only one search found the ion.", "check_in_a_second_code": "Psi4 1.11 repeated ωB97M-V's single points for 56 small molecules drawn at random, from its own first guess and with no search for the electronic state. Of 99 adiabatic ionisation energies and affinities, 88 agree within 0.02 eV (about 0.2% of an ionisation energy, or 1% of an affinity), and 9 differ by over 0.1 eV. In 8 of those Psi4's total energies are the higher, as they would be if it stopped in a higher state. The median difference is 0.3 meV. ", "doubts": ["Some of these results are doubtful; see the notes after them."], "ionisation": {"vertical_ionisation_energy": {"eV": {"ωB97M-V": 8.86, "PBE0-D3(BJ)": 8.86, "r²SCAN-D4": 8.62, "B2GP-PLYP-D3(BJ)": 8.8, "CCSD(T)": 8.85}, "agreement": "They agree on its sign, and span 0.24 eV (3% of ωB97M-V's).", "of_which_eV": {"spin–orbit": -0.01}}, "adiabatic_ionisation_energy": {"eV": {"ωB97M-V": 8.49, "PBE0-D3(BJ)": 8.47, "r²SCAN-D4": 8.3, "B2GP-PLYP-D3(BJ)": 8.43, "CCSD(T)": 8.48}, "agreement": "They agree on its sign, and span 0.19 eV (2% of ωB97M-V's).", "of_which_eV": {"zero-point": 0.02, "spin–orbit": -0.01}}, "the_ion's_relaxation_from_the_neutral's_structure_in_ωB97M-V_eV": -0.39, "the_orbital_that_is_emptied_in_ωB97M-V": {"percent_on": {"Mo 4d": 79, "F 2p": 18}, "rms_radius_Å": 1.2, "without_that_electron_it_is_a": "triplet"}}, "attachment": {"vertical_electron_affinity": {"eV": {"ωB97M-V": 0.71, "PBE0-D3(BJ)": 0.58, "r²SCAN-D4": 0.6, "B2GP-PLYP-D3(BJ)": 0.69, "CCSD(T)": 0.78}, "agreement": "They agree on its sign, and span 0.20 eV (28% of ωB97M-V's).", "of_which_eV": {"spin–orbit": 0.0}}, "adiabatic_electron_affinity": {"eV": {"ωB97M-V": 1.03, "PBE0-D3(BJ)": 1.01, "r²SCAN-D4": 0.98, "B2GP-PLYP-D3(BJ)": 1.04, "CCSD(T)": 1.11}, "agreement": "They agree on its sign, and span 0.13 eV (13% of ωB97M-V's).", "of_which_eV": {"zero-point": 0.05, "spin–orbit": 0.0}}, "anion's_vertical_detachment_energy": {"eV": {"ωB97M-V": 1.82, "PBE0-D3(BJ)": 1.88, "r²SCAN-D4": 1.82, "B2GP-PLYP-D3(BJ)": 1.85, "CCSD(T)": 1.91}, "agreement": "They agree on its sign, and span 0.09 eV (5% of ωB97M-V's).", "of_which_eV": {"spin–orbit": 0.0}}, "the_ion's_relaxation_from_the_neutral's_structure_in_ωB97M-V_eV": -0.28, "the_extra_electron's_orbital_in_the_relaxed_anion_in_ωB97M-V": {"percent_on": {"Mo 4d": 72, "F 2p": 12, "Mo 5s": 9, "beyond the free atoms' filled and partly filled shells": 4}, "rms_radius_Å": 1.4, "without_that_electron_it_is_a": "quartet"}}, "breaking": {"a_threshold_is": "The least energy that an electron has to bring, for two parts at rest in their lowest forms. An ion can appear later than that, since no barrier or rate of breaking is calculated, and attachment happens only at the molecule's resonances, which aren't calculated either. A negative threshold means that the step gives out energy. To break a bond into neutrals or an ion pair, an electron usually has to excite the molecule first, which can take several eV more than the energy given. Only the breaks that are listed were calculated, and another, such as one within a ligand or the loss of H2 or HX, may need less.", "breaks": [{"parts": [{"species": "MoF2", "name": "molybdenum difluoride", "spins": {"MoF2": "quintet", "MoF2⁺": "quartet", "MoF2⁻": "sextet"}, "in_ωB97M-V_eV": {"adiabatic ionisation energy": 8.67, "adiabatic electron affinity": 1.29}}, {"species": "CH3", "name": "methyl radical", "spins": {"CH3": "doublet", "CH3⁺": "singlet", "CH3⁻": "singlet"}, "in_ωB97M-V_eV": {"adiabatic ionisation energy": 9.74, "adiabatic electron affinity": 0.05}}], "thresholds": [{"bond dissociation energy at 0 K": "MoMeF2 → MoF2 + CH3", "eV": {"ωB97M-V": 2.64, "PBE0-D3(BJ)": 2.61, "r²SCAN-D4": 2.51, "B2GP-PLYP-D3(BJ)": 2.61, "CCSD(T)": 2.6}, "agreement": "They agree on its sign, and span 0.13 eV (5% of ωB97M-V's).", "of_which_eV": {"zero-point": -0.15, "spin–orbit": 0.0}}, {"dissociative ionisation": "e⁻ + MoMeF2 → MoF2⁺ + CH3 + 2 e⁻", "eV": {"ωB97M-V": 11.31, "PBE0-D3(BJ)": 11.39, "r²SCAN-D4": 11.4, "B2GP-PLYP-D3(BJ)": 11.36, "CCSD(T)": 11.45}, "agreement": "They agree on its sign, and span 0.14 eV (1% of ωB97M-V's).", "of_which_eV": {"zero-point": -0.13, "spin–orbit": -0.04}, "dissociation_energy_of_MoMeF2⁺_into_these_in_ωB97M-V_eV": 2.83}, {"dissociative ionisation": "e⁻ + MoMeF2 → MoF2 + CH3⁺ + 2 e⁻", "eV": {"ωB97M-V": 12.38, "PBE0-D3(BJ)": 12.6, "r²SCAN-D4": 12.67, "B2GP-PLYP-D3(BJ)": 12.39, "CCSD(T)": 12.41}, "agreement": "They agree on its sign, and span 0.29 eV (2% of ωB97M-V's).", "of_which_eV": {"zero-point": -0.11, "spin–orbit": 0.0}, "dissociation_energy_of_MoMeF2⁺_into_these_in_ωB97M-V_eV": 3.89}, {"dissociative attachment": "e⁻ + MoMeF2 → MoF2⁻ + CH3", "eV": {"ωB97M-V": 1.36, "PBE0-D3(BJ)": 1.23, "r²SCAN-D4": 1.18, "B2GP-PLYP-D3(BJ)": 1.25, "CCSD(T)": 1.18}, "agreement": "They agree on its sign, and span 0.18 eV (13% of ωB97M-V's).", "of_which_eV": {"zero-point": -0.17, "spin–orbit": 0.0}, "dissociation_energy_of_MoMeF2⁻_into_these_in_ωB97M-V_eV": 2.39}, {"dissociative attachment": "e⁻ + MoMeF2 → MoF2 + CH3⁻", "eV": {"ωB97M-V": 2.59, "PBE0-D3(BJ)": 2.69, "r²SCAN-D4": 2.64, "B2GP-PLYP-D3(BJ)": 2.66, "CCSD(T)": 2.55}, "agreement": "They agree on its sign, and span 0.14 eV (5% of ωB97M-V's).", "of_which_eV": {"zero-point": -0.18, "spin–orbit": 0.0}, "dissociation_energy_of_MoMeF2⁻_into_these_in_ωB97M-V_eV": 3.62}, {"ion pair": "e⁻ + MoMeF2 → MoF2⁻ + CH3⁺ + e⁻", "eV": {"ωB97M-V": 11.09, "PBE0-D3(BJ)": 11.22, "r²SCAN-D4": 11.33, "B2GP-PLYP-D3(BJ)": 11.02, "CCSD(T)": 10.98}, "agreement": "They agree on its sign, and span 0.35 eV (3% of ωB97M-V's).", "of_which_eV": {"zero-point": -0.13, "spin–orbit": 0.0}}]}, {"parts": [{"species": "MoMeF", "name": "fluoro(methyl)molybdenum", "spins": {"MoMeF": "quintet", "MoMeF⁺": "quartet", "MoMeF⁻": "sextet"}, "in_ωB97M-V_eV": {"adiabatic ionisation energy": 7.93, "adiabatic electron affinity": 0.93}}, {"species": "F", "name": "fluorine atom", "spins": {"F": "doublet", "F⁺": "triplet", "F⁻": "singlet"}, "in_ωB97M-V_eV": {"adiabatic ionisation energy": 17.43, "adiabatic electron affinity": 3.34}}], "thresholds": [{"bond dissociation energy at 0 K": "MoMeF2 → MoMeF + F", "eV": {"ωB97M-V": 5.46, "PBE0-D3(BJ)": 5.32, "r²SCAN-D4": 5.45, "B2GP-PLYP-D3(BJ)": 5.44, "CCSD(T)": 5.44}, "agreement": "They agree on its sign, and span 0.14 eV (3% of ωB97M-V's).", "of_which_eV": {"zero-point": -0.07, "spin–orbit": 0.0}}, {"dissociative ionisation": "e⁻ + MoMeF2 → MoMeF⁺ + F + 2 e⁻", "eV": {"ωB97M-V": 13.39, "PBE0-D3(BJ)": 13.35, "r²SCAN-D4": 13.59, "B2GP-PLYP-D3(BJ)": 13.46, "CCSD(T)": 13.55}, "agreement": "They agree on its sign, and span 0.24 eV (2% of ωB97M-V's).", "of_which_eV": {"zero-point": -0.06, "spin–orbit": -0.02}, "dissociation_energy_of_MoMeF2⁺_into_these_in_ωB97M-V_eV": 4.91}, {"dissociative ionisation": "e⁻ + MoMeF2 → MoMeF + F⁺ + 2 e⁻", "eV": {"ωB97M-V": 22.89, "PBE0-D3(BJ)": 22.75, "r²SCAN-D4": 22.97, "B2GP-PLYP-D3(BJ)": 22.81, "CCSD(T)": 22.77}, "agreement": "They agree on its sign, and span 0.22 eV (1% of ωB97M-V's).", "of_which_eV": {"zero-point": -0.07, "spin–orbit": 0.0}, "dissociation_energy_of_MoMeF2⁺_into_these_in_ωB97M-V_eV": 14.41}, {"dissociative attachment": "e⁻ + MoMeF2 → MoMeF⁻ + F", "eV": {"ωB97M-V": 4.53, "PBE0-D3(BJ)": 4.36, "r²SCAN-D4": 4.57, "B2GP-PLYP-D3(BJ)": 4.49, "CCSD(T)": 4.37}, "agreement": "They agree on its sign, and span 0.21 eV (5% of ωB97M-V's).", "of_which_eV": {"zero-point": -0.12, "spin–orbit": 0.0}, "dissociation_energy_of_MoMeF2⁻_into_these_in_ωB97M-V_eV": 5.56}, {"dissociative attachment": "e⁻ + MoMeF2 → MoMeF + F⁻", "eV": {"ωB97M-V": 2.13, "PBE0-D3(BJ)": 2.1, "r²SCAN-D4": 2.16, "B2GP-PLYP-D3(BJ)": 2.09, "CCSD(T)": 2.1}, "agreement": "They agree on its sign, and span 0.07 eV (3% of ωB97M-V's).", "of_which_eV": {"zero-point": -0.07, "spin–orbit": 0.0}, "dissociation_energy_of_MoMeF2⁻_into_these_in_ωB97M-V_eV": 3.16}, {"ion pair": "e⁻ + MoMeF2 → MoMeF⁺ + F⁻ + e⁻", "eV": {"ωB97M-V": 10.06, "PBE0-D3(BJ)": 10.13, "r²SCAN-D4": 10.31, "B2GP-PLYP-D3(BJ)": 10.1, "CCSD(T)": 10.21}, "agreement": "They agree on its sign, and span 0.25 eV (2% of ωB97M-V's).", "of_which_eV": {"zero-point": -0.06, "spin–orbit": -0.02}}]}], "notes": ["In ωB97M-V the lowest dissociative ionisation here is e⁻ + MoMeF2 → MoF2⁺ + CH3 + 2 e⁻, at 11.31 eV. It's the lowest in the other methods too.", "In ωB97M-V the lowest dissociative attachment here is e⁻ + MoMeF2 → MoF2⁻ + CH3, at 1.36 eV. It's the lowest in the other methods too."]}, "structures": [{"species": "MoMeF2", "spin": "quartet", "⟨S²⟩_in_ωB97M-V": 3.76, "spins_relaxed": ["doublet", "quartet"], "electronic_energies_of_other_low_spins_over_this_one_eV": {"doublet": {"ωB97M-V": 0.52, "PBE0-D3(BJ)": 0.61, "r²SCAN-D4": 0.5, "B2GP-PLYP-D3(BJ)": 0.59, "note": "This is a mixture of spins (⟨S²⟩ is 1.47 in ωB97M-V), so the pure doublet's gap may differ much."}}, "starts_relaxed": {"by the learned potential": 50, "by DFT": 10}, "in_ωB97X-D3(BJ)": {"parts": [{"part": "Mo", "count": 1, "Hirshfeld_charge_e": 0.72, "Hirshfeld_spin": 2.76}, {"part": "Me", "count": 1, "distances_Å": {"Mo–C": 2.094}, "Hirshfeld_charge_e": -0.15, "Hirshfeld_spin": 0.07}, {"part": "F", "count": 2, "distances_Å": {"Mo–F": 1.867}, "Hirshfeld_charge_e": -0.29, "Hirshfeld_spin": 0.08}], "angles_degrees": {"C–Mo–F": [116], "F–Mo–F": [127]}, "zero_point_energy_eV": 1.051, "harmonic_wavenumbers_cm⁻¹": "91 100 164 167 542 551 618 664 694 1222 1426 1438 3030 3112 3129", "atoms_Å": "Mo 0.000 0.000 0.000; C -0.128 -1.680 -1.242; H -0.919 -1.504 -1.982; H 0.816 -1.797 -1.787; H -0.346 -2.604 -0.700; F 1.665 0.328 0.780; F -1.614 0.868 0.360"}}, {"species": "MoMeF2⁺", "spin": "triplet", "⟨S²⟩_in_ωB97M-V": 2.01, "spins_relaxed": ["singlet", "triplet", "quintet"], "electronic_energies_of_other_low_spins_over_this_one_eV": {"singlet": {"ωB97M-V": 0.32, "PBE0-D3(BJ)": 0.35, "r²SCAN-D4": 0.3, "B2GP-PLYP-D3(BJ)": 0.34, "note": "This is a mixture of spins (⟨S²⟩ is 1.00 in ωB97M-V), so the pure singlet's gap may differ much. It's probably about twice as large."}}, "starts_relaxed": {"by the learned potential": 48, "by DFT": 15}, "in_ωB97X-D3(BJ)": {"parts": [{"part": "Mo", "count": 1, "Hirshfeld_charge_e": 1.15, "Hirshfeld_spin": 1.86}, {"part": "Me", "count": 1, "distances_Å": {"Mo–C": 2.029}, "Hirshfeld_charge_e": 0.1, "Hirshfeld_spin": 0.1}, {"part": "F", "count": 2, "distances_Å": {"Mo–F": 1.779}, "Hirshfeld_charge_e": -0.12, "Hirshfeld_spin": 0.02}], "angles_degrees": {"C–Mo–F": [109, 111], "F–Mo–F": [140]}, "zero_point_energy_eV": 1.066, "harmonic_wavenumbers_cm⁻¹": "46 100 180 199 569 615 627 771 813 1244 1377 1394 3014 3111 3131", "atoms_Å": "Mo 0.000 0.000 0.000; C -0.145 -1.703 -1.094; H -1.123 -1.653 -1.596; H 0.655 -1.731 -1.844; H -0.107 -2.580 -0.439; F 1.585 0.031 0.808; F -1.540 0.891 -0.018"}}, {"species": "MoMeF2⁻", "spin": "quintet", "⟨S²⟩_in_ωB97M-V": 6.01, "spins_relaxed": ["singlet", "triplet", "quintet"], "electronic_energies_of_other_low_spins_over_this_one_eV": {"triplet": {"ωB97M-V": 0.23, "PBE0-D3(BJ)": 0.37, "r²SCAN-D4": 0.32, "B2GP-PLYP-D3(BJ)": 0.27}, "singlet": {"ωB97M-V": 0.52, "PBE0-D3(BJ)": 0.65, "r²SCAN-D4": 0.52, "B2GP-PLYP-D3(BJ)": 0.59, "note": "This is a mixture of spins (⟨S²⟩ is 0.88 in ωB97M-V), so the pure singlet's gap may differ much."}}, "starts_relaxed": {"by the learned potential": 66, "by DFT": 22}, "in_ωB97X-D3(BJ)": {"parts": [{"part": "Mo", "count": 1, "Hirshfeld_charge_e": 0.28, "Hirshfeld_spin": 3.66}, {"part": "Me", "count": 1, "distances_Å": {"Mo–C": 2.168}, "Hirshfeld_charge_e": -0.38, "Hirshfeld_spin": 0.12}, {"part": "F", "count": 1, "distances_Å": {"Mo–F": 2.025}, "Hirshfeld_charge_e": -0.45, "Hirshfeld_spin": 0.1}, {"part": "F", "count": 1, "distances_Å": {"Mo–F": 2.035}, "Hirshfeld_charge_e": -0.45, "Hirshfeld_spin": 0.12}], "angles_degrees": {"C–Mo–F": [90, 118], "F–Mo–F": [152]}, "zero_point_energy_eV": 1.002, "harmonic_wavenumbers_cm⁻¹": "45 72 117 159 463 468 500 563 626 1165 1450 1456 2982 3039 3067", "atoms_Å": "Mo 0.000 0.000 0.000; C -0.656 -1.616 -1.288; H -1.694 -1.453 -1.607; H -0.030 -1.694 -2.190; H -0.603 -2.589 -0.778; F 1.881 -0.077 0.746; F -1.813 0.901 -0.203"}}], "notes_on_the_results": {"doubts": ["The quartet of MoF2⁻ lies too close to its sextet to be sure of its spin.", "The quartet of MoMeF⁻ lies too close to its sextet to be sure of its spin.", "In the reference determinant of B2GP-PLYP-D3(BJ), MoMeF2⁻ at the neutral's structure is a mixture of spins (⟨S²⟩ is 2.24, against 2.00 for a pure triplet), which makes B2GP-PLYP-D3(BJ) less sure."]}, "run_times": ["search over shapes, conformers and spins, with the learned potential OrbMol-v2, 2 runs (6 to 7 atoms): 28 to 34 s each on 4 vCPUs (AMD EPYC).", "ωB97X-D3(BJ) relaxations of a neutral species, with its vibrations, and its single points in four functionals and with spin–orbit coupling, and its ions at that structure, its Hartree–Fock orbitals and its dipole in small fields, in PySCF, 5 runs (1 to 7 atoms): 14 to 835 s each on 4 vCPUs (AMD EPYC).", "CCSD(T) in a quadruple-zeta basis, in PySCF, 6 runs (7 atoms): 410 to 700 s each on 16 vCPUs (AMD EPYC).", "search over the ions' shapes, conformers and spins, with the learned potential OrbMol-v2, 4 runs (3 to 7 atoms): 20 to 50 s each on 4 vCPUs (AMD EPYC, Intel Xeon).", "ωB97X-D3(BJ) relaxations of a cation, with its vibrations, and its single points in four functionals and with spin–orbit coupling, in PySCF, 5 runs (1 to 7 atoms): 10 to 791 s each on 4 vCPUs (AMD EPYC, Intel Xeon).", "ωB97X-D3(BJ) relaxations of an anion, with its vibrations, and its single points in four functionals and with spin–orbit coupling, in PySCF, 5 runs (1 to 7 atoms): 13 to 1,212 s each on 4 vCPUs (AMD EPYC, Intel Xeon).", "CCSD(T) in a quadruple-zeta basis, in PySCF, 12 runs (3 to 6 atoms): 98 to 620 s each on 8 vCPUs (AMD EPYC, Intel Xeon).", "CCSD(T) in a quadruple-zeta basis, in PySCF, 6 runs (1 to 4 atoms): 7 to 14 s each on 4 vCPUs (AMD EPYC)."]}